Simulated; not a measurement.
{"series": "on α-cristobalite SiO₂(101) with 4.9 single silanols per nm²: first Zr(NMe₂)₄ binds at O–H and loses NMe₂ as HNMe₂; and in this step HY replaces the grafted group's NMe₂ with Y, releasing HNMe₂", "what_changes": "the molecule HY", "about": "These values are gathered from the members' own records, and the series may have further members that aren't given here. A pair of members is compared in the methods that have both. The methods disagree on it if two put it in opposite orders, each by more than any stated margin, and it's otherwise too close to tell if one is within that margin. Signs are counted likewise. A percentage is null where the mean size is within the margin. Agreement between methods doesn't show that they're right.", "quantities": [{"quantity": "the barrier from the lowest earlier minimum on the surface to the saddle, in eV", "methods_and_checks": [{"for": ["H₂", "H₂O₂", "H₂S"], "about": "Plane-wave PAW DFT on slabs in VASP 6.6.1, with no zero-point terms. A learned potential proposed the structures, r²SCAN+rVV10 converged them, and any other method is a single point on those. This sort of step missed our check against measurements. Against 4 measured apparent activation energies, of silanes with silica's OH and of water with Al–CH₃, with zero-point terms added, r²SCAN+rVV10 was off by 0.27 eV on average (31% of their mean size), and too low in 2. On the same structures the error was 0.26 eV (30%) in HSE06-D3(BJ), 0.28 eV (33%) in rev-vdW-DF2, 0.48 eV (56%) in RPBE. Of 5 differences over 0.3 eV between those cases, r²SCAN+rVV10 had the right sign in 3, and was off by 0.45 eV (55%) on average. One reference was measured in supercritical CO₂, and one is our slope through two measured rates. No barrier of a metal precursor, or on a nitride, was checked. As a rough test of energies, one molecule's ligand exchanges in r²SCAN+rVV10 released this share of a whole cycle's measured heat, which includes the film's condensation: 72% for Al₂O₃. These checks, and any counts of repeated searches, are from calculations in our DFT code, another code. On our DFT code's structures for 81 cases, VASP's barriers and energies differed from that code's by a mean 0.016 eV in r²SCAN+rVV10 (1.4% of their mean size), by 0.009 eV or less in HSE06-D3(BJ) and RPBE (under 1%), and by 0.031 eV in rev-vdW-DF2 (3%). In the 38 quickest of 64 cases that were repeated whole, r²SCAN+rVV10's values differed by a median 0.013 eV (1%). But three of those searches ended with another path or site, and had values up to fourfold, or 1.5 eV, apart. RPBE has no dispersion term, so can put a state that dispersion binds, as it does a large adsorbed molecule, far too high. The methods' agreement is therefore also counted without it."}, {"for": ["N₂H₄"], "about": "Plane-wave PAW DFT on slabs in VASP 6.6.1, with no zero-point terms. A learned potential proposed the structures, r²SCAN+rVV10 converged them, and any other method is a single point on those. This sort of step missed our check against measurements. Against 4 measured apparent activation energies, of silanes with silica's OH and of water with Al–CH₃, with zero-point terms added, r²SCAN+rVV10 was off by 0.27 eV on average (31% of their mean size), and too low in 2. On the same structures the error was 0.26 eV (30%) in HSE06-D3(BJ), 0.28 eV (33%) in rev-vdW-DF2, 0.48 eV (56%) in RPBE. Of 5 differences over 0.3 eV between those cases, r²SCAN+rVV10 had the right sign in 3, and was off by 0.45 eV (55%) on average. One reference was measured in supercritical CO₂, and one is our slope through two measured rates. No barrier of a metal precursor, or on a nitride, was checked. As a rough test of energies, one molecule's ligand exchanges in r²SCAN+rVV10 released this share of a whole cycle's measured heat, which includes the film's condensation: 72% for Al₂O₃. These checks, and any counts of repeated searches, are from calculations in our DFT code, another code. On our DFT code's structures for 81 cases, VASP's barriers and energies differed from that code's by a mean 0.016 eV in r²SCAN+rVV10 (1.4% of their mean size), by 0.009 eV or less in HSE06-D3(BJ) and RPBE (under 1%), and by 0.031 eV in rev-vdW-DF2 (3%). In the 38 quickest of 64 cases that were repeated whole, r²SCAN+rVV10's values differed by a median 0.013 eV (1%). But three of those searches ended with another path or site, and had values up to fourfold, or 1.5 eV, apart. RPBE has no dispersion term, so can put a state that dispersion binds, as it does a large adsorbed molecule, far too high. The methods' agreement is therefore also counted without it. A value “on a cluster” is a hybrid's on the slab, corrected to the named method on a cluster that is cut from it, and so isn't independent of that hybrid's."}], "members": [{"member": "H₂", "note": "Its own record lists a doubt. It counts from a metastable form of the surface, which other members may not.", "r²SCAN+rVV10": 0.84, "HSE06-D3(BJ)": 0.91, "rev-vdW-DF2": 0.94, "RPBE": 1.11}, {"member": "H₂O₂", "note": "Only a later part of the step has a saddle."}, {"member": "H₂S", "note": "Its own record lists a doubt. It counts from a metastable form of the surface, which other members may not.", "r²SCAN+rVV10": 0.19, "HSE06-D3(BJ)": 0.28, "rev-vdW-DF2": 0.27, "RPBE": 0.4}, {"member": "N₂H₄", "note": "Its own record lists a doubt. It counts from a metastable form of the surface, which other members may not.", "r²SCAN+rVV10": 0.69, "HSE06-D3(BJ)": 0.73, "rev-vdW-DF2": 0.67, "RPBE": 0.67, "ωB97M-V on a cluster": 0.9}], "agreement": {"margin": 0.03, "all methods but RPBE and ωB97M-V on a cluster": {"on_each_member's_sign": {"agree": 3, "disagree": 0}, "on_each_pair's_order": {"agree": 3, "disagree": 0}}, "all methods": {"on_each_member's_sign": {"agree": 3, "disagree": 0}, "on_each_pair's_order": {"agree": 3, "disagree": 0}}, "HSE06-D3(BJ) against r²SCAN+rVV10": {"on_each_member's_sign": {"agree": 3, "disagree": 0}, "on_each_pair's_order": {"agree": 3, "disagree": 0}, "mean_difference": 0.0667, "mean_absolute_difference_as_percent_of_the_mean_size": 11.6, "mean_absolute_difference_in_changes_between_members_as_percent_of_their_mean_size": 7.7}, "rev-vdW-DF2 against r²SCAN+rVV10": {"on_each_member's_sign": {"agree": 3, "disagree": 0}, "on_each_pair's_order": {"agree": 3, "disagree": 0}, "mean_difference": 0.0533, "mean_absolute_difference_as_percent_of_the_mean_size": 11.6, "mean_absolute_difference_in_changes_between_members_as_percent_of_their_mean_size": 18.5}, "RPBE against r²SCAN+rVV10": {"on_each_member's_sign": {"agree": 3, "disagree": 0}, "on_each_pair's_order": {"agree": 3, "disagree": 0}, "mean_difference": 0.153, "mean_absolute_difference_as_percent_of_the_mean_size": 29.1, "mean_absolute_difference_in_changes_between_members_as_percent_of_their_mean_size": 44.6}}}, {"quantity": "the largest rise on the whole way from the reactants to the products, any desorption included, in eV", "methods_and_checks": [{"for": ["H₂", "H₂O₂", "H₂S"], "about": "Plane-wave PAW DFT on slabs in VASP 6.6.1, with no zero-point terms. A learned potential proposed the structures, r²SCAN+rVV10 converged them, and any other method is a single point on those. This sort of step missed our check against measurements. Against 4 measured apparent activation energies, of silanes with silica's OH and of water with Al–CH₃, with zero-point terms added, r²SCAN+rVV10 was off by 0.27 eV on average (31% of their mean size), and too low in 2. On the same structures the error was 0.26 eV (30%) in HSE06-D3(BJ), 0.28 eV (33%) in rev-vdW-DF2, 0.48 eV (56%) in RPBE. Of 5 differences over 0.3 eV between those cases, r²SCAN+rVV10 had the right sign in 3, and was off by 0.45 eV (55%) on average. One reference was measured in supercritical CO₂, and one is our slope through two measured rates. No barrier of a metal precursor, or on a nitride, was checked. As a rough test of energies, one molecule's ligand exchanges in r²SCAN+rVV10 released this share of a whole cycle's measured heat, which includes the film's condensation: 72% for Al₂O₃. These checks, and any counts of repeated searches, are from calculations in our DFT code, another code. On our DFT code's structures for 81 cases, VASP's barriers and energies differed from that code's by a mean 0.016 eV in r²SCAN+rVV10 (1.4% of their mean size), by 0.009 eV or less in HSE06-D3(BJ) and RPBE (under 1%), and by 0.031 eV in rev-vdW-DF2 (3%). In the 38 quickest of 64 cases that were repeated whole, r²SCAN+rVV10's values differed by a median 0.013 eV (1%). But three of those searches ended with another path or site, and had values up to fourfold, or 1.5 eV, apart. RPBE has no dispersion term, so can put a state that dispersion binds, as it does a large adsorbed molecule, far too high. The methods' agreement is therefore also counted without it."}, {"for": ["N₂H₄"], "about": "Plane-wave PAW DFT on slabs in VASP 6.6.1, with no zero-point terms. A learned potential proposed the structures, r²SCAN+rVV10 converged them, and any other method is a single point on those. This sort of step missed our check against measurements. Against 4 measured apparent activation energies, of silanes with silica's OH and of water with Al–CH₃, with zero-point terms added, r²SCAN+rVV10 was off by 0.27 eV on average (31% of their mean size), and too low in 2. On the same structures the error was 0.26 eV (30%) in HSE06-D3(BJ), 0.28 eV (33%) in rev-vdW-DF2, 0.48 eV (56%) in RPBE. Of 5 differences over 0.3 eV between those cases, r²SCAN+rVV10 had the right sign in 3, and was off by 0.45 eV (55%) on average. One reference was measured in supercritical CO₂, and one is our slope through two measured rates. No barrier of a metal precursor, or on a nitride, was checked. As a rough test of energies, one molecule's ligand exchanges in r²SCAN+rVV10 released this share of a whole cycle's measured heat, which includes the film's condensation: 72% for Al₂O₃. These checks, and any counts of repeated searches, are from calculations in our DFT code, another code. On our DFT code's structures for 81 cases, VASP's barriers and energies differed from that code's by a mean 0.016 eV in r²SCAN+rVV10 (1.4% of their mean size), by 0.009 eV or less in HSE06-D3(BJ) and RPBE (under 1%), and by 0.031 eV in rev-vdW-DF2 (3%). In the 38 quickest of 64 cases that were repeated whole, r²SCAN+rVV10's values differed by a median 0.013 eV (1%). But three of those searches ended with another path or site, and had values up to fourfold, or 1.5 eV, apart. RPBE has no dispersion term, so can put a state that dispersion binds, as it does a large adsorbed molecule, far too high. The methods' agreement is therefore also counted without it. A value “on a cluster” is a hybrid's on the slab, corrected to the named method on a cluster that is cut from it, and so isn't independent of that hybrid's."}], "members": [{"member": "H₂", "note": "Its own record lists a doubt. It counts from a metastable form of the surface, which other members may not.", "r²SCAN+rVV10": 1.36, "HSE06-D3(BJ)": 1.23, "rev-vdW-DF2": 1.37, "RPBE": 1.15}, {"member": "H₂O₂", "note": "Only a later part of the step has a saddle."}, {"member": "H₂S", "note": "Its own record lists a doubt. It counts from a metastable form of the surface, which other members may not.", "r²SCAN+rVV10": 1.01, "HSE06-D3(BJ)": 0.92, "rev-vdW-DF2": 0.94, "RPBE": 0.4}, {"member": "N₂H₄", "note": "Its own record lists a doubt. It counts from a metastable form of the surface, which other members may not.", "r²SCAN+rVV10": 0.69, "HSE06-D3(BJ)": 0.73, "rev-vdW-DF2": 0.67, "RPBE": 0.67, "ωB97M-V on a cluster": 0.9}], "agreement": {"margin": 0.03, "all methods but RPBE and ωB97M-V on a cluster": {"on_each_member's_sign": {"agree": 3, "disagree": 0}, "on_each_pair's_order": {"agree": 3, "disagree": 0}}, "all methods": {"on_each_member's_sign": {"agree": 3, "disagree": 0}, "on_each_pair's_order": {"agree": 2, "disagree": 1}}, "HSE06-D3(BJ) against r²SCAN+rVV10": {"on_each_member's_sign": {"agree": 3, "disagree": 0}, "on_each_pair's_order": {"agree": 3, "disagree": 0}, "mean_difference": -0.06, "mean_absolute_difference_as_percent_of_the_mean_size": 8.5, "mean_absolute_difference_in_changes_between_members_as_percent_of_their_mean_size": 25.4}, "rev-vdW-DF2 against r²SCAN+rVV10": {"on_each_member's_sign": {"agree": 3, "disagree": 0}, "on_each_pair's_order": {"agree": 3, "disagree": 0}, "mean_difference": -0.0267, "mean_absolute_difference_as_percent_of_the_mean_size": 3.3, "mean_absolute_difference_in_changes_between_members_as_percent_of_their_mean_size": 11.9}, "RPBE against r²SCAN+rVV10": {"on_each_member's_sign": {"agree": 3, "disagree": 0}, "on_each_pair's_order": {"agree": 2, "disagree": 1}, "mean_difference": -0.28, "mean_absolute_difference_as_percent_of_the_mean_size": 27.5, "mean_absolute_difference_in_changes_between_members_as_percent_of_their_mean_size": 88.1}}}, {"quantity": "the saddle's energy from the gas, in eV", "methods_and_checks": [{"for": ["H₂", "H₂O₂", "H₂S"], "about": "Plane-wave PAW DFT on slabs in VASP 6.6.1, with no zero-point terms. A learned potential proposed the structures, r²SCAN+rVV10 converged them, and any other method is a single point on those. This sort of step missed our check against measurements. Against 4 measured apparent activation energies, of silanes with silica's OH and of water with Al–CH₃, with zero-point terms added, r²SCAN+rVV10 was off by 0.27 eV on average (31% of their mean size), and too low in 2. On the same structures the error was 0.26 eV (30%) in HSE06-D3(BJ), 0.28 eV (33%) in rev-vdW-DF2, 0.48 eV (56%) in RPBE. Of 5 differences over 0.3 eV between those cases, r²SCAN+rVV10 had the right sign in 3, and was off by 0.45 eV (55%) on average. One reference was measured in supercritical CO₂, and one is our slope through two measured rates. No barrier of a metal precursor, or on a nitride, was checked. As a rough test of energies, one molecule's ligand exchanges in r²SCAN+rVV10 released this share of a whole cycle's measured heat, which includes the film's condensation: 72% for Al₂O₃. These checks, and any counts of repeated searches, are from calculations in our DFT code, another code. On our DFT code's structures for 81 cases, VASP's barriers and energies differed from that code's by a mean 0.016 eV in r²SCAN+rVV10 (1.4% of their mean size), by 0.009 eV or less in HSE06-D3(BJ) and RPBE (under 1%), and by 0.031 eV in rev-vdW-DF2 (3%). In the 38 quickest of 64 cases that were repeated whole, r²SCAN+rVV10's values differed by a median 0.013 eV (1%). But three of those searches ended with another path or site, and had values up to fourfold, or 1.5 eV, apart. RPBE has no dispersion term, so can put a state that dispersion binds, as it does a large adsorbed molecule, far too high. The methods' agreement is therefore also counted without it."}, {"for": ["N₂H₄"], "about": "Plane-wave PAW DFT on slabs in VASP 6.6.1, with no zero-point terms. A learned potential proposed the structures, r²SCAN+rVV10 converged them, and any other method is a single point on those. This sort of step missed our check against measurements. Against 4 measured apparent activation energies, of silanes with silica's OH and of water with Al–CH₃, with zero-point terms added, r²SCAN+rVV10 was off by 0.27 eV on average (31% of their mean size), and too low in 2. On the same structures the error was 0.26 eV (30%) in HSE06-D3(BJ), 0.28 eV (33%) in rev-vdW-DF2, 0.48 eV (56%) in RPBE. Of 5 differences over 0.3 eV between those cases, r²SCAN+rVV10 had the right sign in 3, and was off by 0.45 eV (55%) on average. One reference was measured in supercritical CO₂, and one is our slope through two measured rates. No barrier of a metal precursor, or on a nitride, was checked. As a rough test of energies, one molecule's ligand exchanges in r²SCAN+rVV10 released this share of a whole cycle's measured heat, which includes the film's condensation: 72% for Al₂O₃. These checks, and any counts of repeated searches, are from calculations in our DFT code, another code. On our DFT code's structures for 81 cases, VASP's barriers and energies differed from that code's by a mean 0.016 eV in r²SCAN+rVV10 (1.4% of their mean size), by 0.009 eV or less in HSE06-D3(BJ) and RPBE (under 1%), and by 0.031 eV in rev-vdW-DF2 (3%). In the 38 quickest of 64 cases that were repeated whole, r²SCAN+rVV10's values differed by a median 0.013 eV (1%). But three of those searches ended with another path or site, and had values up to fourfold, or 1.5 eV, apart. RPBE has no dispersion term, so can put a state that dispersion binds, as it does a large adsorbed molecule, far too high. The methods' agreement is therefore also counted without it. A value “on a cluster” is a hybrid's on the slab, corrected to the named method on a cluster that is cut from it, and so isn't independent of that hybrid's."}], "members": [{"member": "H₂", "note": "Its own record lists a doubt. It counts from a metastable form of the surface, which other members may not.", "r²SCAN+rVV10": 0.75, "HSE06-D3(BJ)": 0.8, "rev-vdW-DF2": 0.83, "RPBE": 1.15}, {"member": "H₂O₂", "note": "Only a later part of the step has a saddle."}, {"member": "H₂S", "note": "Its own record lists a doubt. It counts from a metastable form of the surface, which other members may not.", "r²SCAN+rVV10": -0.31, "HSE06-D3(BJ)": -0.24, "rev-vdW-DF2": -0.24, "RPBE": 0.34}, {"member": "N₂H₄", "note": "Its own record lists a doubt. It counts from a metastable form of the surface, which other members may not.", "r²SCAN+rVV10": -0.29, "HSE06-D3(BJ)": -0.1, "rev-vdW-DF2": -0.19, "RPBE": 0.67, "ωB97M-V on a cluster": -0.01}], "agreement": {"margin": 0.03, "all methods but RPBE and ωB97M-V on a cluster": {"on_each_member's_sign": {"agree": 3, "disagree": 0}, "on_each_pair's_order": {"agree": 2, "disagree": 0, "too_close_to_tell": 1}}, "all methods": {"on_each_member's_sign": {"agree": 1, "disagree": 2}, "on_each_pair's_order": {"agree": 2, "disagree": 0, "too_close_to_tell": 1}}, "HSE06-D3(BJ) against r²SCAN+rVV10": {"on_each_member's_sign": {"agree": 3, "disagree": 0}, "on_each_pair's_order": {"agree": 2, "disagree": 0, "too_close_to_tell": 1}, "mean_difference": 0.103, "mean_absolute_difference_as_percent_of_the_mean_size": 23.0, "mean_absolute_difference_in_changes_between_members_as_percent_of_their_mean_size": 13.2}, "rev-vdW-DF2 against r²SCAN+rVV10": {"on_each_member's_sign": {"agree": 3, "disagree": 0}, "on_each_pair's_order": {"agree": 2, "disagree": 0, "too_close_to_tell": 1}, "mean_difference": 0.0833, "mean_absolute_difference_as_percent_of_the_mean_size": 18.5, "mean_absolute_difference_in_changes_between_members_as_percent_of_their_mean_size": 2.8}, "RPBE against r²SCAN+rVV10": {"on_each_member's_sign": {"agree": 1, "disagree": 2}, "on_each_pair's_order": {"agree": 2, "disagree": 0, "too_close_to_tell": 1}, "mean_difference": 0.67, "mean_absolute_difference_as_percent_of_the_mean_size": 148.9, "mean_absolute_difference_in_changes_between_members_as_percent_of_their_mean_size": 52.8}}}, {"quantity": "the adsorption energy, in eV", "methods_and_checks": [{"for": ["H₂", "H₂O₂", "H₂S"], "about": "Plane-wave PAW DFT on slabs in VASP 6.6.1, with no zero-point terms. A learned potential proposed the structures, r²SCAN+rVV10 converged them, and any other method is a single point on those. This sort of step missed our check against measurements. Against 4 measured apparent activation energies, of silanes with silica's OH and of water with Al–CH₃, with zero-point terms added, r²SCAN+rVV10 was off by 0.27 eV on average (31% of their mean size), and too low in 2. On the same structures the error was 0.26 eV (30%) in HSE06-D3(BJ), 0.28 eV (33%) in rev-vdW-DF2, 0.48 eV (56%) in RPBE. Of 5 differences over 0.3 eV between those cases, r²SCAN+rVV10 had the right sign in 3, and was off by 0.45 eV (55%) on average. One reference was measured in supercritical CO₂, and one is our slope through two measured rates. No barrier of a metal precursor, or on a nitride, was checked. As a rough test of energies, one molecule's ligand exchanges in r²SCAN+rVV10 released this share of a whole cycle's measured heat, which includes the film's condensation: 72% for Al₂O₃. These checks, and any counts of repeated searches, are from calculations in our DFT code, another code. On our DFT code's structures for 81 cases, VASP's barriers and energies differed from that code's by a mean 0.016 eV in r²SCAN+rVV10 (1.4% of their mean size), by 0.009 eV or less in HSE06-D3(BJ) and RPBE (under 1%), and by 0.031 eV in rev-vdW-DF2 (3%). In the 38 quickest of 64 cases that were repeated whole, r²SCAN+rVV10's values differed by a median 0.013 eV (1%). But three of those searches ended with another path or site, and had values up to fourfold, or 1.5 eV, apart. RPBE has no dispersion term, so can put a state that dispersion binds, as it does a large adsorbed molecule, far too high. The methods' agreement is therefore also counted without it."}, {"for": ["N₂H₄"], "about": "Plane-wave PAW DFT on slabs in VASP 6.6.1, with no zero-point terms. A learned potential proposed the structures, r²SCAN+rVV10 converged them, and any other method is a single point on those. This sort of step missed our check against measurements. Against 4 measured apparent activation energies, of silanes with silica's OH and of water with Al–CH₃, with zero-point terms added, r²SCAN+rVV10 was off by 0.27 eV on average (31% of their mean size), and too low in 2. On the same structures the error was 0.26 eV (30%) in HSE06-D3(BJ), 0.28 eV (33%) in rev-vdW-DF2, 0.48 eV (56%) in RPBE. Of 5 differences over 0.3 eV between those cases, r²SCAN+rVV10 had the right sign in 3, and was off by 0.45 eV (55%) on average. One reference was measured in supercritical CO₂, and one is our slope through two measured rates. No barrier of a metal precursor, or on a nitride, was checked. As a rough test of energies, one molecule's ligand exchanges in r²SCAN+rVV10 released this share of a whole cycle's measured heat, which includes the film's condensation: 72% for Al₂O₃. These checks, and any counts of repeated searches, are from calculations in our DFT code, another code. On our DFT code's structures for 81 cases, VASP's barriers and energies differed from that code's by a mean 0.016 eV in r²SCAN+rVV10 (1.4% of their mean size), by 0.009 eV or less in HSE06-D3(BJ) and RPBE (under 1%), and by 0.031 eV in rev-vdW-DF2 (3%). In the 38 quickest of 64 cases that were repeated whole, r²SCAN+rVV10's values differed by a median 0.013 eV (1%). But three of those searches ended with another path or site, and had values up to fourfold, or 1.5 eV, apart. RPBE has no dispersion term, so can put a state that dispersion binds, as it does a large adsorbed molecule, far too high. The methods' agreement is therefore also counted without it. A value “on a cluster” is a hybrid's on the slab, corrected to the named method on a cluster that is cut from it, and so isn't independent of that hybrid's."}], "members": [{"member": "H₂", "note": "Its own record lists a doubt. It counts from a metastable form of the surface, which other members may not.", "r²SCAN+rVV10": -0.1, "HSE06-D3(BJ)": -0.11, "rev-vdW-DF2": -0.11, "RPBE": 0.04}, {"member": "H₂O₂", "note": "Its own record lists a doubt. It counts from a metastable form of the surface, which other members may not. Its path starts with one bond already parted, for which no saddle was located.", "r²SCAN+rVV10": -0.74, "HSE06-D3(BJ)": -0.53, "rev-vdW-DF2": -0.62, "RPBE": 0.07}, {"member": "H₂S", "note": "Its own record lists a doubt. It counts from a metastable form of the surface, which other members may not.", "r²SCAN+rVV10": -0.51, "HSE06-D3(BJ)": -0.52, "rev-vdW-DF2": -0.51, "RPBE": -0.06}, {"member": "N₂H₄", "note": "Its own record lists a doubt. It counts from a metastable form of the surface, which other members may not.", "r²SCAN+rVV10": -0.98, "HSE06-D3(BJ)": -0.83, "rev-vdW-DF2": -0.86, "RPBE": 0.01, "ωB97M-V on a cluster": -0.91}], "agreement": {"margin": 0.03, "all methods but RPBE and ωB97M-V on a cluster": {"on_each_member's_sign": {"agree": 4, "disagree": 0}, "on_each_pair's_order": {"agree": 5, "disagree": 0, "too_close_to_tell": 1}}, "all methods": {"on_each_member's_sign": {"agree": 1, "disagree": 2, "too_close_to_tell": 1}, "on_each_pair's_order": {"agree": 2, "disagree": 2, "too_close_to_tell": 2}}, "HSE06-D3(BJ) against r²SCAN+rVV10": {"on_each_member's_sign": {"agree": 4, "disagree": 0}, "on_each_pair's_order": {"agree": 5, "disagree": 0, "too_close_to_tell": 1}, "mean_difference": 0.085, "mean_absolute_difference_as_percent_of_the_mean_size": 16.3, "mean_absolute_difference_in_changes_between_members_as_percent_of_their_mean_size": 28.6}, "rev-vdW-DF2 against r²SCAN+rVV10": {"on_each_member's_sign": {"agree": 4, "disagree": 0}, "on_each_pair's_order": {"agree": 6, "disagree": 0}, "mean_difference": 0.0575, "mean_absolute_difference_as_percent_of_the_mean_size": 10.7, "mean_absolute_difference_in_changes_between_members_as_percent_of_their_mean_size": 17.8}, "RPBE against r²SCAN+rVV10": {"on_each_member's_sign": {"agree": 1, "disagree": 2, "too_close_to_tell": 1}, "on_each_pair's_order": {"agree": 2, "disagree": 2, "too_close_to_tell": 2}, "mean_difference": 0.598, "mean_absolute_difference_as_percent_of_the_mean_size": 102.6, "mean_absolute_difference_in_changes_between_members_as_percent_of_their_mean_size": 101.4}}}, {"quantity": "the reaction energy, in eV", "methods_and_checks": [{"for": ["H₂", "H₂O₂", "H₂S"], "about": "Plane-wave PAW DFT on slabs in VASP 6.6.1, with no zero-point terms. A learned potential proposed the structures, r²SCAN+rVV10 converged them, and any other method is a single point on those. This sort of step missed our check against measurements. Against 4 measured apparent activation energies, of silanes with silica's OH and of water with Al–CH₃, with zero-point terms added, r²SCAN+rVV10 was off by 0.27 eV on average (31% of their mean size), and too low in 2. On the same structures the error was 0.26 eV (30%) in HSE06-D3(BJ), 0.28 eV (33%) in rev-vdW-DF2, 0.48 eV (56%) in RPBE. Of 5 differences over 0.3 eV between those cases, r²SCAN+rVV10 had the right sign in 3, and was off by 0.45 eV (55%) on average. One reference was measured in supercritical CO₂, and one is our slope through two measured rates. No barrier of a metal precursor, or on a nitride, was checked. As a rough test of energies, one molecule's ligand exchanges in r²SCAN+rVV10 released this share of a whole cycle's measured heat, which includes the film's condensation: 72% for Al₂O₃. These checks, and any counts of repeated searches, are from calculations in our DFT code, another code. On our DFT code's structures for 81 cases, VASP's barriers and energies differed from that code's by a mean 0.016 eV in r²SCAN+rVV10 (1.4% of their mean size), by 0.009 eV or less in HSE06-D3(BJ) and RPBE (under 1%), and by 0.031 eV in rev-vdW-DF2 (3%). In the 38 quickest of 64 cases that were repeated whole, r²SCAN+rVV10's values differed by a median 0.013 eV (1%). But three of those searches ended with another path or site, and had values up to fourfold, or 1.5 eV, apart. RPBE has no dispersion term, so can put a state that dispersion binds, as it does a large adsorbed molecule, far too high. The methods' agreement is therefore also counted without it."}, {"for": ["N₂H₄"], "about": "Plane-wave PAW DFT on slabs in VASP 6.6.1, with no zero-point terms. A learned potential proposed the structures, r²SCAN+rVV10 converged them, and any other method is a single point on those. This sort of step missed our check against measurements. Against 4 measured apparent activation energies, of silanes with silica's OH and of water with Al–CH₃, with zero-point terms added, r²SCAN+rVV10 was off by 0.27 eV on average (31% of their mean size), and too low in 2. On the same structures the error was 0.26 eV (30%) in HSE06-D3(BJ), 0.28 eV (33%) in rev-vdW-DF2, 0.48 eV (56%) in RPBE. Of 5 differences over 0.3 eV between those cases, r²SCAN+rVV10 had the right sign in 3, and was off by 0.45 eV (55%) on average. One reference was measured in supercritical CO₂, and one is our slope through two measured rates. No barrier of a metal precursor, or on a nitride, was checked. As a rough test of energies, one molecule's ligand exchanges in r²SCAN+rVV10 released this share of a whole cycle's measured heat, which includes the film's condensation: 72% for Al₂O₃. These checks, and any counts of repeated searches, are from calculations in our DFT code, another code. On our DFT code's structures for 81 cases, VASP's barriers and energies differed from that code's by a mean 0.016 eV in r²SCAN+rVV10 (1.4% of their mean size), by 0.009 eV or less in HSE06-D3(BJ) and RPBE (under 1%), and by 0.031 eV in rev-vdW-DF2 (3%). In the 38 quickest of 64 cases that were repeated whole, r²SCAN+rVV10's values differed by a median 0.013 eV (1%). But three of those searches ended with another path or site, and had values up to fourfold, or 1.5 eV, apart. RPBE has no dispersion term, so can put a state that dispersion binds, as it does a large adsorbed molecule, far too high. The methods' agreement is therefore also counted without it. A value “on a cluster” is a hybrid's on the slab, corrected to the named method on a cluster that is cut from it, and so isn't independent of that hybrid's."}], "members": [{"member": "H₂", "note": "Its own record lists a doubt. It counts from a metastable form of the surface, which other members may not.", "r²SCAN+rVV10": 1.0, "HSE06-D3(BJ)": 0.89, "rev-vdW-DF2": 1.01, "RPBE": 0.33}, {"member": "H₂O₂", "note": "Its own record lists a doubt. It counts from a metastable form of the surface, which other members may not.", "r²SCAN+rVV10": -1.14, "HSE06-D3(BJ)": -0.99, "rev-vdW-DF2": -1.06, "RPBE": -1.16}, {"member": "H₂S", "note": "Its own record lists a doubt. It counts from a metastable form of the surface, which other members may not.", "r²SCAN+rVV10": -0.51, "HSE06-D3(BJ)": -0.57, "rev-vdW-DF2": -0.46, "RPBE": -0.81}, {"member": "N₂H₄", "note": "Its own record lists a doubt. It counts from a metastable form of the surface, which other members may not.", "r²SCAN+rVV10": -0.45, "HSE06-D3(BJ)": -0.42, "rev-vdW-DF2": -0.42, "RPBE": -0.44}], "agreement": {"margin": 0.03, "all methods but RPBE": {"on_each_member's_sign": {"agree": 4, "disagree": 0}, "on_each_pair's_order": {"agree": 6, "disagree": 0}}, "all methods": {"on_each_member's_sign": {"agree": 4, "disagree": 0}, "on_each_pair's_order": {"agree": 6, "disagree": 0}}, "HSE06-D3(BJ) against r²SCAN+rVV10": {"on_each_member's_sign": {"agree": 4, "disagree": 0}, "on_each_pair's_order": {"agree": 6, "disagree": 0}, "mean_difference": 0.0025, "mean_absolute_difference_as_percent_of_the_mean_size": 11.3, "mean_absolute_difference_in_changes_between_members_as_percent_of_their_mean_size": 13.4}, "rev-vdW-DF2 against r²SCAN+rVV10": {"on_each_member's_sign": {"agree": 4, "disagree": 0}, "on_each_pair's_order": {"agree": 6, "disagree": 0}, "mean_difference": 0.0425, "mean_absolute_difference_as_percent_of_the_mean_size": 5.5, "mean_absolute_difference_in_changes_between_members_as_percent_of_their_mean_size": 3.5}, "RPBE against r²SCAN+rVV10": {"on_each_member's_sign": {"agree": 4, "disagree": 0}, "on_each_pair's_order": {"agree": 6, "disagree": 0}, "mean_difference": -0.245, "mean_absolute_difference_as_percent_of_the_mean_size": 32.3, "mean_absolute_difference_in_changes_between_members_as_percent_of_their_mean_size": 35.8}}}]}